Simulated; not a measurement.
{"formula": "Fe2ZnC", "space_group": "R3m", "property": "magnetic moments under pressure", "method": {"name": "r²SCAN, from cells of slightly less and more volume with the shape and atoms relaxed, at 0 K", "program": "dft", "known_error": "In our tests of r²SCAN on three strongly magnetic metals, the net moment's fall with pressure was within 12% of the measured one in two of them, but three times too small in YFe₂, and in 29 crystals whose d ln m/d ln V was 1 or more, another meta-GGA found no magnetic order in half, and typically differed by a factor of two in the rest."}, "notes": ["The remaining notes are on the crystal's structure and ground state.", "r²SCAN puts the magnetic metals Cr, Fe and Co too low in energy beside many of their compounds, so one that has been made can seem unstable, most of all where that element is among its competing phases.", "r²SCAN can give a metal moments that are too large, or that the real one lacks, and can choose the wrong order."], "structure": {"cell": {"a": 2.78, "c": 18.79}, "sites": [["Fe", "3a", 0, 0, 0], ["Fe", "3a", 0, 0, 0.2223], ["Zn", "3a", 0, 0, 0.4443], ["C", "3a", 0, 0, 0.6113]], "relaxed_in": "r²SCAN", "starting_structure": "a calculated one from the Alexandria database"}, "values": {"log_moment_slope_with_log_volume": 0.81, "hydrostatic_bulk_modulus_GPa": 171}, "ground_state": {"method": "r²SCAN", "program": "dft", "energy_above_hull_meV_per_atom": 179, "magnetic_order": "ferromagnetic"}, "notes_on_the_results": {"notes": ["With 2% less and more volume (steps of 0.02 in ln V), and the shape and atoms relaxed, in the same magnetic order, the pressure changes by +3.59 and −3.25 GPa, which is a bulk modulus of 171 GPa. Each 1% of volume changes a by 0.33% and c by 0.33%.", "The integral of the spin density's size, which is 0.96 μB per atom, changes by −1.63% when squeezed and by +1.59% when stretched, so d ln m/d ln V is 0.81. The net moment changes by −0.038 and +0.037 μB per formula unit."]}, "run_times": {"this_property": ["r²SCAN relaxation in a fixed cell, 5 runs (4 atoms, 5,776 k-points, spin-polarised): from 11 s (1 step) to 39 s (3 steps) on 16 vCPUs, summing to 2.2 min."]}}